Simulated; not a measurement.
{"formula": "Ca2RhF8", "space_group": "C2/m", "property": "magnetic ground state among collinear orders", "method": {"name": "r²SCAN", "program": "dft", "known_error": "On insulators without a U in our tests, it told rightly whether a magnet has a net moment or is an antiferromagnet in 124 of 135, missed measured ordered moments by 0.4 μB on average, and gave an order to 9 of 22 that really have none. Its competing phases and elements may have used one too. Put on one zero, their energies agreed within 0.13 meV per atom in nine of ten, but about one magnetic run in fifty ended in another state."}, "notes": ["The moments are spins alone, and a site's is that within a sphere whose radius is about 0.4 of its atom's shortest bond. That holds only a third to three quarters of a 4d or 5d ion's spin.", "A label such as F1 counts that element's sites, in the structure's order."], "caution": "Some of these results are doubtful; see the notes after them.", "structure": {"cell": {"a": 9.57, "b": 7.263, "c": 4.509, "beta": 109.64}, "sites": [["Ca", "4i", 0.3434, 0, 0.6417], ["Rh", "2a", 0, 0, 0], ["F", "4i", 0.1217, 0, 0.7508], ["F", "4i", 0.4092, 0, 0.1916], ["F", "8j", 0.1341, 0.1813, 0.2617]], "relaxed_in": "r²SCAN", "starting_structure": "a calculated one from the Alexandria database"}, "values": {"magnetic_order": "ferromagnetic", "kind_of_order_is_decided_in_this_method": false, "net_moment_μB_per_formula_unit": 1.0, "magnetisation_T": 0.079, "site_moments_μB": {"Rh": 0.55, "F1": 0.09, "F3": [0.05, -0.01]}, "list_of_orders_from_another_structure_or_filling": [{"order": "spins opposed in none of the Rh–Rh pairs at 4.50 Å and half at 6.01 Å", "energy_meV_per_magnetic_atom": -4.7}, {"order": "spins opposed in all of the Rh–Rh pairs at 4.50 Å and none at 6.01 Å", "energy_meV_per_magnetic_atom": -4.3}, {"order": "spins opposed in all of the Rh–Rh pairs at 4.50 Å and half at 6.01 Å", "energy_meV_per_magnetic_atom": -4.3}, {"order": "spins opposed in all of the Rh–Rh pairs at 4.50 Å and all at 6.01 Å", "energy_meV_per_magnetic_atom": -4.1}, {"order": "parallel spins", "energy_meV_per_magnetic_atom": 0}]}, "ground_state": {"method": "r²SCAN", "program": "dft", "energy_above_hull_meV_per_atom": 0}, "notes_on_the_results": {"notes": ["By their coarse meshes of k-points, the list's energies can be several meV off.", "The runs in the list of orders had another structure, spin state or filling of the orbitals than the ground state, so their energies don't measure the coupling of its spins.", "The magnetic order is undecided, since the lowest states are too close to rank with confidence. One of them has opposed spins and no net moment, and the values are for another.", "This is the lowest state found from seven collinear starts. The list's distances and energies, per Rh, are from rougher runs with fewer k-points, on the structure to which parallel spins first relaxed. With the two compared states relaxed and with the full k-points, the best other state lies within 0.1 meV per Rh of it. The list leaves out further states, from +0.3 up.", "Parallel spins gain 34 meV per Rh by a distortion that changes the crystal's symmetry, to which an opposed order led, and the comparison allows for that.", "A distortion to a lower symmetry strains the crystal by up to 0.7% and shifts atoms by up to 0.04 Å, which is averaged out in the structure that is given. Before that averaging, Rh has 6 F (2 at 1.87, 2 at 1.92 and 2 at 1.96 Å).", "Without a U, the gap in r²SCAN of a compound with moments on an open d shell can be several times too narrow.", "The ground state leaves out spin–orbit coupling, which is strong on Rh, and can change or remove the moments, and with them the order and any gap."]}}